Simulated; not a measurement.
{"formula": "K3NpZr2S6", "space_group": "C2/m", "property": "Mössbauer parameters", "of": {"nucleus": "237Np"}, "method": {"name": "r²SCAN", "program": "dft", "known_error": "In our tests its isomer shifts missed 6 measured ones by 6 mm/s on average, of a range of 92."}, "notes": ["The parameters are for atoms at rest. They are calculated with harder PAW data than usual. Velocities are for the γ ray of 59.54 keV. The coupling is eQVzz, for the ground level's tabulated quadrupole moment Q of +3886 mb (Stone, IAEA, INDC(NDS)-0833, 2021).", "The isomer shift is against NpAl₂, from the density at the nucleus by a straight line that is fitted to the measured shifts of 6 sites. So few sites, of which only one is in a metal, make the known error itself unsure. The one of Np(VI) was missed by 16 mm/s when it was left out of the fit. We haven't compared this nucleus's calculated couplings with measured ones.", "Spin–orbit coupling is left out, which can move the gradients at and beside Np. In our tests it moved some heavy elements' by next to nothing, and Bi's in Bi₂Se₃ by over half.", "The gradients are those of the magnetic state, whose order, uneven filling of the orbitals or slight distortion can give a site a gradient or an asymmetry that the structure's symmetry forbids.", "The remaining notes are on the crystal's structure and ground state.", "A partly filled 5f shell has several states in r²SCAN, and a calculation can end in one that is up to 0.1 eV per atom above the lowest, with another gap and another ranking of the magnetic orders. In our tests, r²SCAN's volumes for metals with moments on uranium, plutonium or americium ran from 6% too small to 15% too large.", "The ground state's moments on neptunium are the spins alone, without the orbital moments that spin–orbit coupling brings. The real moments on neptunium, and their order, may be quite different, and in many such metals they vanish.", "DFT can miss strong correlation in the 5f bands of neptunium, so the real states at the Fermi level may be quite different.", "r²SCAN can give a metal moments that are too large, or that the real one lacks, and can choose the wrong order."], "values": {"sites": {"Np": {"isomer_shift_mm_per_s": 16, "quadrupole_coupling_mm_per_s": null}}}, "structure": {"cell": {"a": 6.758, "b": 11.584, "c": 7.705, "beta": 106.64}, "sites": [["K", "2a", 0, 0, 0], ["K", "4g", 0, 0.3346, 0], ["Np", "2d", 0, 0.5, 0.5], ["Zr", "4h", 0, 0.1595, 0.5], ["S", "4i", 0.222, 0, 0.7067], ["S", "8j", 0.2431, 0.3251, 0.7001]], "relaxed_in": "r²SCAN", "starting_structure": "a calculated one from the Alexandria database"}, "ground_state": {"method": "r²SCAN", "program": "dft", "energy_above_hull_meV_per_atom": 26, "magnetic_order": "antiferromagnetic"}, "notes_on_the_results": {"notes": ["At Np the calculation gives a quadrupole coupling eQVzz of +26.08 mm/s, from Vzz = +13.3 at 63° to its shortest bond (to S) and η = 0.19, with Vzz in 10²¹ V/m².", "No quadrupole coupling is given as a value, since the f shell may be partly filled, and this calculation can't be relied on for which of its orbitals are filled.", "No hyperfine field is given, since at Np it usually comes mostly from the 5f electrons' orbital moment, which needs spin–orbit coupling."]}, "run_times": {"this_property": ["r²SCAN single point with electric field gradients, 2 runs (24 atoms, spin-polarised, 800 eV cutoff): 11 min (180 k-points) and 19 min (360 k-points) on 32 vCPUs (Intel Xeon)."]}}